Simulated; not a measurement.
{"formula": "Fe13Ge3", "space_group": "Pm-3m", "property": "surface energy and work function", "of": {"face": "(1 0 0)", "terminations": ["Fe2Ge2, with 4 Fe at 1.47 Å beneath it as cut", "4 Fe, with Fe3Ge at 1.42 Å beneath it as cut"]}, "method": {"name": "r²SCAN on a slab", "program": "dft", "known_error": "In our r²SCAN tests on four faces of Fe and Ni, work functions were 0.25 to 1.0 eV too low, and Fe's mean surface energy matched measurement; other magnets' are untested."}, "notes": ["The slab was started in the crystal's magnetic order, and no other was tried at the face.", "The surface stress is rough: in our test on one face of a metal, it went from 0.8 to 1.9 N/m with the mesh and the thickness.", "The moments are sizes, for each element's outermost atoms, however deep those lie. Each is within a sphere whose radius is about 0.4 of its atom's shortest bond, so a change in that bond at the face changes the value by that alone.", "The cut breaks 39.0 Fe–Fe (2.49 to 2.94 Å) and 33.0 Fe–Ge (2.52 to 2.89 Å) bonds per nm², for the two new faces together.", "The slab's two sides differ, so its energy and stress are their means, and any pair of numbers is in the order of the terminations.", "The slab is bare and stoichiometric. A learned potential (PET-OMat) chose its cut and starting positions, from which r²SCAN relaxed it, with its middle held. A reconstruction may have been missed, and no other thickness was tried.", "The remaining notes are on the crystal's structure and ground state.", "r²SCAN puts the magnetic metals Cr, Fe and Co too low in energy beside many of their compounds, so one that has been made can seem unstable, most of all where that element is among its competing phases.", "r²SCAN can give a metal moments that are too large, or that the real one lacks, and can choose the wrong order."], "values": {"mean_surface_energy_J_per_m2": 1.86, "work_function_eV": [3.94, 3.88], "mean_tensile_surface_stress_averaged_over_directions_N_per_m": 2.0, "outer_atoms_move_out_from_slab_middle_A": [{"Fe": -0.13, "Ge": -0.07}, {"Fe": 0.03}], "moment_within_spheres_of_topmost_atoms_μB": [{"Fe": 3.01}, {"Fe": 3.06}], "their_moment_within_spheres_in_the_crystal_μB": [{"Fe": 2.75}, {"Fe": 2.64}]}, "structure": {"cell": {"a": 5.775}, "sites": [["Fe", "1a", 0, 0, 0], ["Fe", "1b", 0.5, 0.5, 0.5], ["Fe", "3c", 0, 0.5, 0.5], ["Fe", "8g", 0.2543, 0.2543, 0.2543], ["Ge", "3d", 0.5, 0, 0]], "relaxed_in": "r²SCAN", "starting_structure": "a calculated one from the Materials Project", "slab": {"atoms": 32, "thickness_A": 11.5, "surface_cell": {"a": 5.77, "b": 5.77, "gamma": 90.0}}}, "ground_state": {"method": "r²SCAN", "program": "dft", "energy_above_hull_meV_per_atom": 31, "magnetic_order": "ferromagnetic"}, "run_times": {"this_property": ["The learned potential PET-OMat, first guess at the structure, which DFT may not use (16 atoms): 10 s on 4 vCPUs (AMD EPYC).", "The learned potential PET-OMat, screening and relaxations of candidate slabs, 3 runs (at most 96 atoms): from 31 s (1 face) to 68 s (7 faces) on 16 vCPUs (AMD EPYC), summing to 2.3 min.", "r²SCAN relaxation in a fixed cell, 4 runs (spin-polarised, cell with vacuum): from 4.7 min (32 atoms, 49 k-points, 4 steps) to 44 min (64 atoms, 25 k-points, 4 steps) on 16 vCPUs, summing to 1.7 h.", "r²SCAN single point, 7 runs (spin-polarised): from 89 s (16 atoms, 1,200 k-points) to 72 min (64 atoms, 49 k-points, cell with vacuum) on 16 vCPUs (AMD EPYC), summing to 2.1 h.", "Together these used 61 vCPU-hours.", "These runs were for 4 cuts of its faces together."]}}